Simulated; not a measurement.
{"formula": "EuFeO3", "space_group": "Pnma", "property": "orbital make-up of the electronic states", "method": {"name": "r²SCAN+U (U = 2.5 eV on Fe), with Löwdin's projections of the states", "program": "our DFT code", "known_error": "In our tests on eleven compounds of Cr to Ni, VASP's U, which acts on other orbitals than our DFT code's, gave the d states 1 to 9 points more of the valence edge, in one made the lowest empty state another band's, and moved the d states' centre up by up to 0.4 eV and the anion's p down by up to 0.6 in the five where those were compared, while another choice of orbitals often changes a share by 10 to 60% of itself."}, "notes": ["Our DFT code projects the states on free atoms' orbitals, made orthogonal by Löwdin's method, and our own script averages over energy, so counts and shares are approximate.", "A shell's centre is the mean energy of the middle 80% of its filled states, over all its element's atoms, and its marks are the means around their 10% and 90% points. Its count includes its share of the bonds, so a formally empty shell has one too.", "What a shell has below the lowest energy that is counted, as in the 2s bands of N, O and F, is left out, so its count can be short.", "Energies are from the valence-band top, and states are counted down to −12 eV. A shell may have gaps between its marks, so its centre is a mean and needn't be a level. Weight in a distant band can pull a mark far out, and the centre too.", "The U lowers the filled states of the shell that it acts on and raises the empty ones, so these figures depend on its size.", "The shares of the highest filled and the lowest empty state are means over any states that are degenerate with them. Those within 0.3 eV can differ, since a flatter band nearby can outweigh that state.", "The rest of the states lies in shells that aren't named, such as most elements' outer s, or in no orbital, as between the atoms. Most metals' empty p shells aren't projected on, so their neighbours' counts and shares take in part of that weight.", "The d shell of Eu is wide enough to take in part of the neighbours' states, so its weight in the filled states can be too high.", "These states are calculated without spin–orbit coupling, which would split Eu 4f.", "The remaining notes are on the crystal's structure and ground state.", "r²SCAN puts Eu's filled 4f levels too high, which narrows the gap of a compound of divalent Eu or closes it, and its volume can be 5% too small. It also binds trivalent Eu too weakly, by about 0.6 eV for each Eu atom beyond its usual error, in our test against measurement.", "Beside the open 4f shell of trivalent Ce, Eu or Yb, the gap in r²SCAN+U usually opens at the 4f levels, and was 4 to 8 times too narrow in our tests on five oxides.", "r²SCAN+U can choose the wrong magnetic order, or give one to a crystal that really has none."], "caution": "The crystal's structure or ground state is in some doubt; see the notes after the results.", "values": {"filled_shells": {"Eu 5d": {"electrons_per_atom": 1.2, "centre_eV": -3.19, "lower_mark_eV": -5.5, "upper_mark_eV": -1.4}, "Eu 4f": {"electrons_per_atom": 6.2, "centre_eV": -1.18, "lower_mark_eV": -2.0, "upper_mark_eV": -0.5}, "Fe 3d": {"electrons_per_atom": 5.7, "centre_eV": -5.51, "lower_mark_eV": -6.6, "upper_mark_eV": -1.6}, "O 2p": {"electrons_per_atom": 5.0, "centre_eV": -2.59, "lower_mark_eV": -5.2, "upper_mark_eV": -0.8}}, "shares_within_0.3_eV_of_the_valence_band_top_percent": {"O 2p": 61, "Eu 4f": 20, "Fe 3d": 14, "Eu 5d": 2, "the rest": 3}, "shares_within_0.3_eV_of_the_conduction_band_bottom_percent": {"Eu 4f": 81, "O 2p": 16, "Fe 3d": 1, "Eu 5d": 1, "the rest": 2}, "shares_of_the_highest_filled_state_percent": {"O 2p": 69, "Fe 3d": 14, "Eu 4f": 13, "Eu 5d": 1, "the rest": 3}, "shares_of_the_lowest_empty_state_percent": {"Eu 4f": 92, "O 2p": 6, "the rest": 1}, "other_spins_edge_below_the_valence_band_top_eV": 0.09, "other_spins_edge_above_the_conduction_band_bottom_eV": 2.51, "top_and_bottom_have_opposite_spins": false}, "structure": {"cell": {"a": 5.565, "b": 7.716, "c": 5.412}, "sites": [["Eu", "4c", 0.0502, 0.25, 0.493], ["Fe", "4a", 0, 0, 0], ["O", "4c", 0.472, 0.25, 0.5895], ["O", "8d", 0.1944, 0.5448, 0.6938]], "relaxed_in": "r²SCAN+U (U = 2.5 eV on Fe)", "starting_structure": "a measured one from the Crystallography Open Database"}, "ground_state": {"method": "r²SCAN+U", "program": "our DFT code", "energy_above_hull_meV_per_atom": 0, "magnetic_order": "ferrimagnetic"}, "notes_on_the_results": {"notes": ["The remaining notes are on the crystal's structure and ground state.", "Its Eu has a moment of about 6 μB, which marks it as trivalent, or nearly so. The real trivalent ion has no moment in its ground state, since its orbital moment, which is left out here, cancels its spin. r²SCAN+U also puts its one empty majority-spin 4f level at or just above the Fermi level, which closes any real gap or makes it far too narrow.", "The electrons with a U may settle in several states, and this is the lowest that a search found in this cell."]}, "run_times": {"this_property": ["Our DFT code, r²SCAN+U single point with density of states (20 atoms, 144 k-points, 700-point k-mesh for the density of states, spin-polarised): 2.4 min on 16 vCPUs (AMD EPYC)."]}}